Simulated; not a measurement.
{"formula": "Ca3Au3Sn2", "space_group": "Cmcm", "property": "Bader charges", "method": {"name": "r²SCAN, with Bader's analysis of the density", "program": "our DFT code", "known_error": "In our tests on over 100 crystals, our DFT code's and VASP's mean charges of an element differed by 0.01 e in the median, and by about 0.3 e at most, in perchlorates, where our DFT code's match a calculation with all the electrons."}, "notes": ["Sites are numbered by element in the order of the structure's list, and are given only where an element's atoms differ by 0.05 e or more.", "A Bader charge is not an oxidation state: in a salt it's usually smaller, and in an alloy it also counts how the atoms share the space.", "Our own script averages the atoms' charges, and gives any maximum of the density on a bond between two like atoms of a non-metal or metalloid to those atoms.", "Electrons between the atoms, as in an electride, count as an atom's unless the density has a maximum there.", "The values leave out spin–orbit coupling."], "values": {"mean_charges_e": {"Ca": 1.41, "Au": -1.33, "Sn": -0.13}, "charges_of_unlike_sites_e": {"Au1": -1.61, "Au2": -1.19}, "mean_basin_volumes_Å3": {"Ca": 15.0, "Au": 32.7, "Sn": 27.8}}, "structure": {"cell": {"a": 4.588, "b": 11.355, "c": 15.249}, "sites": [["Ca", "4c", 0, 0.1256, 0.25], ["Ca", "8f", 0, 0.4217, 0.1061], ["Au", "4c", 0, 0.8482, 0.25], ["Au", "8f", 0, 0.1101, 0.0415], ["Sn", "8f", 0, 0.2862, 0.5991]], "relaxed_in": "r²SCAN", "starting_structure": "a calculated one from the Alexandria database"}, "ground_state": {"method": "r²SCAN", "program": "our DFT code", "energy_above_hull_meV_per_atom": 91, "magnetic_order": "none"}, "run_times": {"this_property": ["Our DFT code, r²SCAN single point with Bader charges (16 atoms, 288 k-points): 26 s on 16 vCPUs (Intel Xeon)."]}}